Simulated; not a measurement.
{"formula": "Sr2HfO4", "space_group": "I4_1/acd", "property": "Bader charges", "method": {"name": "r²SCAN, with Bader's analysis of the density", "program": "our DFT code", "known_error": "In our tests on over 100 crystals, our DFT code's and VASP's mean charges of an element differed by 0.01 e in the median, and by about 0.3 e at most, in perchlorates, where our DFT code's match a calculation with all the electrons."}, "notes": ["Sites are numbered by element in the order of the structure's list, and are given only where an element's atoms differ by 0.05 e or more.", "A Bader charge is not an oxidation state: in a salt it's usually smaller, and in an alloy it also counts how the atoms share the space.", "Our own script averages the atoms' charges, and gives any maximum of the density on a bond between two like atoms of a non-metal or metalloid to those atoms.", "The values leave out spin–orbit coupling.", "The remaining notes are on the crystal's structure and ground state.", "The gap in r²SCAN is typically 20 to 30% too narrow, by our tests."], "caution": "The crystal's structure or ground state is in some doubt; see the notes after the results.", "structure": {"origin_choice": 2, "cell": {"a": 5.707, "c": 26.05}, "sites": [["Sr", "16d", 0, 0.25, 0.0498], ["Hf", "8a", 0, 0.25, 0.375], ["O", "16d", 0, 0.25, 0.2941], ["O", "16f", 0.2019, 0.4519, 0.125]], "relaxed_in": "r²SCAN", "starting_structure": "a calculated one from the Alexandria database"}, "values": {"mean_charges_e": {"Sr": 1.59, "Hf": 2.66, "O": -1.46}, "charges_of_unlike_sites_e": {"O1": -1.49, "O2": -1.43}, "mean_basin_volumes_Å3": {"Sr": 17.4, "Hf": 9.6, "O": 15.4}}, "ground_state": {"method": "r²SCAN", "program": "our DFT code", "energy_above_hull_meV_per_atom": 18, "magnetic_order": "none"}, "notes_on_the_results": {"notes": ["The remaining notes are on the crystal's structure and ground state.", "Another structure of this formula, one from the Materials Project in space group P4_2/ncm, lies 6 meV per atom below the crystal."]}, "run_times": {"this_property": ["Our DFT code, r²SCAN single point with Bader charges (28 atoms, 100 k-points): 40 s on 4 vCPUs (AMD EPYC)."]}}